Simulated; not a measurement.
{"formula": "C12H16CuN4O4", "space_group": "P2_1/c", "property": "relaxed structure and formation energy", "method": {"name": "r²SCAN+rVV10", "program": "dft", "known_error": "On molecular and organic crystals with hydrogen in our tests, none with a Hubbard U, it put 14 formation energies 0.1 eV per atom below their measured enthalpies, and made volumes 5% too small, on average. Its competing phases and elements may have used any of our builds. Put on one zero, their energies agreed within 0.13 meV per atom in nine of ten, but about one magnetic run in fifty ended in another state."}, "notes": ["The hull is built from a list of measured and predicted phases of these elements, in the same method. Most of those were relaxed by a learned potential and then loosely by DFT, which in a few left the potential's cell as it was.", "In our tests the cohesive energies of 22 transition metals missed by 0.4 eV per atom on average, and a compound carries its elements' errors in proportion.", "The formation energy leaves out zero-point energy, which matters with so much hydrogen.", "An organic compound can lie far above the hull and still keep, since its bonds change only over high barriers.", "The groups are judged by their atoms' distances, and leave out bonds to metals.", "A label such as N1 counts that element's sites, in the structure's order.", "The formation energy is relative to N₂ molecules, H₂ molecules, fcc Cu, graphite and O₂ molecules.", "Our list of phases has no other structure of this formula, so none was compared.", "r²SCAN binds monovalent Cu in oxides too weakly against divalent Cu and the metal, by about 0.1 eV for each Cu atom in our test against measurement. So it makes Cu₂O unstable against CuO and Cu, though the real one is stable.", "Without a U, the gap in r²SCAN+rVV10 of a compound with moments on an open d shell can be several times too narrow.", "r²SCAN+rVV10 can choose the wrong magnetic order, or give one to a crystal that really has none."], "caution": "Some of these results are doubtful; see the notes after them.", "structure": {"cell": {"a": 5.589, "b": 8.545, "c": 14.702, "beta": 104.73}, "sites": [["N", "4e", 0.1214, 0.0274, 0.1382], ["N", "4e", 0.3163, 0.5167, 0.7856], ["H", "4e", 0.0385, 0.7465, 0.3398], ["H", "4e", 0.1563, 0.0846, 0.5448], ["H", "4e", 0.2128, 0.1924, 0.3474], ["H", "4e", 0.1859, 0.0059, 0.6588], ["H", "4e", 0.2899, 0.6031, 0.0734], ["H", "4e", 0.3368, 0.6805, 0.6779], ["H", "4e", 0.3808, 0.5956, 0.9238], ["H", "4e", 0.4973, 0.7147, 0.8475], ["Cu", "2a", 0, 0, 0], ["C", "4e", 0.0765, 0.1501, 0.1919], ["C", "4e", 0.1984, 0.1249, 0.284], ["C", "4e", 0.2666, 0.5711, 0.6969], ["C", "4e", 0.2737, 0.0143, 0.6006], ["C", "4e", 0.4764, 0.5936, 0.8676], ["C", "4e", 0.4914, 0.5902, 0.5078], ["O", "4e", 0.2778, 0.6456, 0.5035], ["O", "4e", 0.3159, 0.1689, 0.9772]], "relaxed_in": "r²SCAN+rVV10", "before_relaxation": {"source": "a measured one from the Crystallography Open Database", "space_group": "P2_1/c", "cell": {"a": 5.62, "b": 8.858, "c": 14.924, "beta": 105.42}, "sites": [["N", "4e", 0.1206, 0.0292, 0.1383], ["N", "4e", 0.3144, 0.5124, 0.7848], ["H", "4e", 0.0218, 0.7304, 0.3318], ["H", "4e", 0.1781, 0.0667, 0.5482], ["H", "4e", 0.1978, 0.1861, 0.3315], ["H", "4e", 0.1989, 0.0094, 0.6494], ["H", "4e", 0.3008, 0.5899, 0.0809], ["H", "4e", 0.3258, 0.6537, 0.6806], ["H", "4e", 0.394, 0.5864, 0.9167], ["H", "4e", 0.4995, 0.6912, 0.8518], ["Cu", "2a", 0, 0, 0], ["C", "4e", 0.0759, 0.1469, 0.191], ["C", "4e", 0.1963, 0.1229, 0.2816], ["C", "4e", 0.2652, 0.5634, 0.6975], ["C", "4e", 0.2786, 0.0115, 0.5999], ["C", "4e", 0.4752, 0.5868, 0.8669], ["C", "4e", 0.492, 0.5877, 0.508], ["O", "4e", 0.2814, 0.6401, 0.506], ["O", "4e", 0.3157, 0.1619, 0.9785]]}}, "values": {"formation_energy_eV_per_atom": -0.287, "energy_above_hull_meV_per_atom": 186, "cohesive_energy_eV_per_atom": 4.74, "band_gap_eV": 1.42, "gap_is_direct": true, "least_direct_gap_eV": 1.42, "density_g_per_cm3": 1.68, "volume_Å3_per_atom": 9.18, "magnetic_order": "ferromagnetic", "kind_of_order_is_decided_in_this_method": false, "net_moment_μB_per_formula_unit": 1.0, "covalent_groups_of_non_metals_per_formula_unit": {"C5H8N2": 2, "C2O4": 1}, "dimensions_of_bonding": 1, "is_polar": false, "nearest_neighbours_Å": {"H–C": 1.08, "C–O": 1.24, "N–C": 1.32, "Cu–O": 1.98}, "neighbours": {"N1": "2 C at 1.32 and 1.37 Å (106° apart) and 1 Cu at 1.99 Å", "N2": "3 C (1 at 1.35, 1 at 1.37 and 1 at 1.46 Å)", "H1, H2, H3, H4, H5, H6, H7 and H8": "1 C at 1.08 to 1.09 Å", "Cu": "4 O (2 at 1.98 and 2 at 2.37 Å) and 2 N at 1.99 Å [CuO₄N₂ octahedron, uneven bonds, angles 77 to 103°]", "C1 and C2": "1 H at 1.08 Å, 1 C at 1.37 Å and 1 N at 1.37 Å (C–C–N 106 to 109°)", "C3": "1 H at 1.08 Å and 2 N at 1.32 and 1.35 Å (N–C–N 111°)", "C4": "3 H at 1.09 Å and 1 C at 1.52 Å", "C5": "2 H at 1.09 Å (107° apart), 1 N at 1.46 Å and 1 C at 1.52 Å (N–C–C 112°)", "C6": "2 O at 1.24 and 1.27 Å (125° apart) and 1 C at 1.57 Å", "O1": "1 C at 1.27 Å and 1 Cu at 1.98 Å (C–O–Cu 119°)", "O2": "1 C at 1.24 Å and 1 Cu at 2.37 Å (C–O–Cu 107°)"}, "lowest_mixture_of_other_formulas": [{"formula": "NH3·H2O", "space_group": "Pbca", "share_of_atoms": 0.378, "formation_energy_eV_per_atom": -0.675}, {"formula": "NH4CH2O2N", "space_group": "Ibam", "share_of_atoms": 0.297, "formation_energy_eV_per_atom": -0.731, "structure_is_from": "the Materials Project"}, {"formula": "C", "share_of_atoms": 0.297}, {"formula": "Cu", "share_of_atoms": 0.027}], "energy_above_that_mixture_meV_per_atom": 186}, "measured": ["Measured at an unlisted temperature: a = 5.620 Å, b = 8.858 Å, c = 14.924 Å and β = 105.42° (Xu, Acta Crystallographica E, 2011; COD 2232147). The relaxed volume is 5.2% smaller. In the measured cell, the relaxed fractional coordinates put every atom but H within 0.07 Å of its measured place, and every H within 0.26 Å. A measured place of H is often rough, above all where it was found with X-rays, which hardly see H and put it too near the atom that it is bonded to."], "notes_on_the_results": {"notes": ["DFT reaches this structure both by itself and after a learned potential has taken the relaxation's first steps. No distortion of lower symmetry was looked for, except any that an order of spins or orbitals brings, so the crystal may be unstable against one.", "Its volume ends 5% smaller than in the measured structure from which it began. The calculation leaves out thermal and zero-point expansion.", "The strongest bonds, judged by their lengths, form chains, and the shortest contact between those is H–O at 2.19 Å. Between atoms other than H it is C–O at 3.05 Å.", "The magnetic order is undecided, since the lowest states are too close to rank with confidence.", "The band gap is direct, at Γ. Both edges of the gap belong to the minority spin. The conduction bands are as low at a point near k = (0.18, 0.06, −0.61), to within 0.01 eV. Here k is in the reciprocal axes of the conventional cell."]}, "run_times": {"relaxation_and_ground_state": ["The learned potential PET-MAD, first guess at the structure, which DFT may not use (74 atoms): 34 s on 4 vCPUs (AMD EPYC).", "r²SCAN+rVV10 single point, 11 runs: from 7 s (74 atoms, 12 k-points, light settings) to 29 s (148 atoms, 9 k-points, spin-polarised, light settings) on 16 vCPUs (AMD EPYC), summing to 3.2 min.", "r²SCAN+rVV10 relaxation, 6 runs (spin-polarised): from 41 s (74 atoms, 60 k-points, 2 steps) to 3.2 min (148 atoms, 40 k-points, 2 steps) on 16 vCPUs (AMD EPYC), summing to 7.9 min.", "r²SCAN+rVV10 single point with band energies, 2 runs (74 atoms, 80 k-points, spin-polarised): 58 s (bands at 20 k-points) and 63 s (bands at 67 k-points) on 16 vCPUs (AMD EPYC).", "Together these used 3.5 vCPU-hours."]}}